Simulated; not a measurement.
{"step": "MoOI2* → MoOI* + I*", "face": "Mo(321)", "about": "Part of a network of reactions for the thermal atomic layer deposition of Mo on itself. The slab was cut from the crystal at rev-vdW-DF2's lattice (a = 3.149 Å), and is 8.2 Å thick, with its lowest 45% of atoms held. It has narrow (110) terraces, between close-packed steps. In rev-vdW-DF2's tests of this slab with Cl, CO and an adatom, a finer k-mesh than the energies' moved an energy of adsorption by up to 0.02 eV (0.9%), a wider cell (where the site was the same) by 0.010 eV (0.5%), and more held layers by 0.007 eV (0.4%), where the percentages are of those energies' mean size.", "method": "Plane-wave PAW DFT in our DFT code. rev-vdW-DF2 made the structures and vibrations, from starts that learned potentials proposed, and r²SCAN+rVV10, optB88-vdW and RPBE are single points on those structures. optB88-vdW is close kin to rev-vdW-DF2, so their agreement shows little, and RPBE has no dispersion, so it binds large fragments too weakly. A star marks what is adsorbed. Each fragment is alone in its cell on a clean face, where a film that grows is crowded and rough. Energies are electronic, with no zero-point energy unless they say so. The slab is Mo66, with its lowest 30 atoms held, in a cell of 1.11 nm² by 25 Å, with a dipole correction. Its k-mesh is 2×2 shifted for structures and 3×3 for energies, which are extrapolated from a Gaussian smearing of 0.2 eV. Each energy had a search for lower electronic states. rev-vdW-DF2's also tested for a magnet, and the other methods have spin only where it found one. Wavenumbers are with the slab held still, so by the reduced mass the stretch of a bond to one of its atoms is too low, by up to about half where that atom is much the lighter. Reactants and products are each at their lowest found, and apart, from runs that aren't among those timed here. Atoms count as bonded within 1.22 times the sum of their covalent radii plus 0.1 Å, and hollows of different stacking aren't told apart.", "search": "The learned potential PET-MAD began 18 scans and 40 guesses with the bonds half made, and refined the lowest, which it also tried at 24 other places. Another learned potential climbed from 32 copies of the lowest tops. DFT tried 4 of the lowest paths, and a lower one may exist. Moves between sites and conformers are taken to be faster than the step. One calculator jumped between all these structures, which is the likely cause of any warning on its trajectory's energy.", "known_errors": ["Against 15 barriers of small molecules on Ru, Rh, Ir and NiAl, derived from measurements (three are those of functionals that match molecular beams, one of them RPBE), the mean absolute error was 0.41 eV (46% of the mean size) in rev-vdW-DF2, 0.50 (55%) in r²SCAN+rVV10, 0.35 (39%) in optB88-vdW and 0.16 (18%) in RPBE. On average rev-vdW-DF2 put the 7 from the gas 0.56 eV (77%) too low, the 5 splittings on the surface 0.29 eV (31%) too low and the 3 recombinations 0.28 eV (22%) too high. In rev-vdW-DF2, 29 differences between them of over 0.2 eV (0.87 on average) were 58% off, and 86% had the right sign. So rev-vdW-DF2 missed our pass mark (0.2 eV and 25%, with differences under 50% off and 85% right in sign). RPBE met it. Trends between faces are barely tested. No measured case had a halogen, a precursor or a large ligand, or was on Mo or a silicide.", "In all 26 whole reactions that were checked against tabulated enthalpies (of metal halides, carbonyls and RuO₄), all four methods put the way from the gaseous precursor to the film too far uphill, by a mean 1.6 to 1.9 eV a molecule (47% to 57% of the mean size). Their spread doesn't show this error, and how it's shared among the steps is unknown.", "A random 162 steps were searched again on PET-MAD alone, about three times as hard and from another seed. In rev-vdW-DF2 its top was over 0.1 eV lower (about 14% of a typical barrier) in 24, and that much higher in 11. Only 10 of the lower ones were converged saddles that lead to the products, and those were at most 0.5 eV lower.", "As a test of the program alone, VASP made r²SCAN+rVV10 single points on the same structures for 1099 steps of smaller fragments without spin. Its barriers differed from our DFT code's by a mean 0.004 eV (0.6% of their mean size), and by at most 0.03."], "outcome": "The top is a saddle that was converged on DFT's forces, with a negative curvature along its mode. DFT relaxations from its two sides gave the structures before and after it. Those could stop at 0.05 eV/Å, so either may be a shelf and no true minimum. The Mo–I distance is already 3.50 Å in the minimum before this saddle, as such a bond is stretched in the reactant too.", "top_above_the_reactants_eV": {"rev-vdW-DF2": 0.06, "r²SCAN+rVV10": 0.05, "optB88-vdW": 0.04, "RPBE": 0.01, "range": "0.05 eV, of values near zero (0.02 eV without RPBE)"}, "reaction_energy_eV": {"rev-vdW-DF2": -0.28, "r²SCAN+rVV10": -0.34, "optB88-vdW": -0.3, "RPBE": -0.4, "range": "0.12 eV, 36% of their mean size (0.06 eV without RPBE)", "signs": "agree"}, "rates": {"about": "By transition-state theory, at kT/h over the highest in free energy of the top and the two sides, with no tunnelling, diffusion or count of equivalent paths. Where two fragments meet, a constant is per site, and is to be multiplied by both coverages. The adsorbate's atoms vibrate harmonically on a rigid slab, with imaginary modes and those under 50 cm⁻¹ raised to that, which understates the entropy of what is loosely bound.", "°C": [200, 300, 400], "forward": {"rev-vdW-DF2_zero_point_change_to_the_top_eV": 0.0, "rev-vdW-DF2_prefactor_over_the_top_at_300_°C_per_s": "1.0e+12", "log10_rate_constant_per_s": {"rev-vdW-DF2": [11.4, 11.5, 11.6], "r²SCAN+rVV10": [11.5, 11.6, 11.7], "optB88-vdW": [11.6, 11.7, 11.7], "RPBE": [11.9, 11.9, 12.0], "range": [0.5, 0.4, 0.4], "range_without_RPBE": [0.2, 0.2, 0.1]}}, "backward": {"rev-vdW-DF2_zero_point_change_to_the_top_eV": 0.0, "rev-vdW-DF2_prefactor_over_the_top_at_300_°C_per_s": "1.2e+12", "log10_rate_constant_per_s": {"rev-vdW-DF2": [8.5, 9.1, 9.5], "r²SCAN+rVV10": [7.9, 8.7, 9.2], "optB88-vdW": [8.5, 9.1, 9.5], "RPBE": [7.8, 8.5, 9.1], "range": [0.7, 0.6, 0.4], "range_without_RPBE": [0.6, 0.4, 0.3]}}}, "in_rev-vdW-DF2": {"apart": {"MoOI2*": "Mo to 6 Mo; I to 3 Mo (×2); O to 2 Mo", "MoOI*": "Mo to 6 Mo; I to 3 Mo; O to 2 Mo", "I*": "I to 3 Mo"}, "along_the_path": {"before": {"eV_against_the_top_on_the_structures_mesh": -0.04, "parting_Mo1–I3_Å": 3.5, "bonded": "Mo to 6 Mo; I to 3 Mo (×2); O to 2 Mo"}, "top": {"eV_against_the_top_on_the_structures_mesh": 0.0, "parting_Mo1–I3_Å": 4.05, "bonded": "Mo to 6 Mo; I to 3 Mo (×2); O to 2 Mo"}, "after": {"eV_against_the_top_on_the_structures_mesh": -0.1, "parting_Mo1–I3_Å": 5.06, "bonded": "Mo to 6 Mo; I to 3 Mo; I to 2 Mo; O to 2 Mo"}}, "at_the_top": {"bonds_to_the_slab_Å": {"Mo1–Mo(s)": [2.43, 2.62, 2.73, 2.96, 2.98, 3.07], "I2–Mo(s)": [2.87, 2.88, 2.98], "I3–Mo(s)": [2.79, 2.89, 3.38], "O4–Mo(s)": [2.01, 2.09]}, "own_bonds_Å": {"Mo1–I2": 3.24, "Mo1–O4": 2.04}, "bader_charge_e": -1.54, "bader_charges_e": {"Mo1": 0.4, "I2": -0.4, "I3": -0.44, "O4": -1.09}, "work_function_eV": {"clean": 4.45, "with_it": 4.42}, "d_band_centre_of_the_bonded_atoms_when_clean_eV": -0.18, "largest_move_of_a_slab_atom_Å": 0.14, "wavenumbers_cm-1": "24i 37 57 71 99 112 120 132 184 287 378 500", "structure_Å": "Mo1 0.00 0.00 0.74; I2 3.06 -0.17 1.79; I3 1.29 3.50 2.34; O4 -1.55 -1.10 1.48; Mo(s) -0.94 0.20 -1.49; Mo(s) 1.08 -1.70 -1.46; Mo(s) 0.01 2.60 -0.66; Mo(s) 2.03 0.74 -0.73; Mo(s) -0.90 -2.49 0.06; Mo(s) -2.95 -0.58 0.13; Mo(s) 4.07 -1.19 -0.70; Mo(s) 5.01 1.22 0.03; Mo(s) 0.98 5.03 0.03; Mo(s) 3.00 3.14 0.04"}}, "doubts": ["Some of these results are doubtful; see the notes after them."], "notes_on_the_results": {"doubts": ["MoOI2* is 0.18 eV higher in rev-vdW-DF2 in the lowest pose found with no bond past the usual limit."]}, "run_times": ["a search for a fragment's poses with the learned potential PET-MAD (70 atoms): 458 s on 16 vCPUs (Intel Xeon).", "a search for a step's saddles with the learned potential PET-MAD (70 atoms): 301 s on 16 vCPUs (AMD EPYC).", "rev-vdW-DF2 search for a saddle and its ends in our DFT code, with the learned potential PET-MAD choosing the steps, 6 runs (70 atoms): 260 to 1,115 s each on 16 vCPUs (AMD EPYC, Intel Xeon).", "rev-vdW-DF2 relaxation of a slab in our DFT code (66 atoms): 29 s on 16 vCPUs (AMD EPYC).", "rev-vdW-DF2 single point on a slab in our DFT code, with a search for lower electronic states, 3 runs (66 to 70 atoms): 16 to 364 s each on 16 vCPUs (AMD EPYC).", "r²SCAN+rVV10 single point on a slab in our DFT code, with a search for lower electronic states, 2 runs (66 to 70 atoms): 117 to 210 s each on 16 vCPUs (AMD EPYC).", "optB88-vdW single point on a slab in our DFT code, with a search for lower electronic states, 2 runs (66 to 70 atoms): 36 to 68 s each on 16 vCPUs (AMD EPYC).", "RPBE single point on a slab in our DFT code, with a search for lower electronic states, 2 runs (66 to 70 atoms): 34 to 60 s each on 16 vCPUs (AMD EPYC).", "searches for saddles and their ends with a learned potential, and not DFT (70 atoms): 7 s on one shared H100.", "rev-vdW-DF2 force constants of an adsorbate by finite differences in our DFT code (70 atoms): 405 s on 16 vCPUs (AMD EPYC)."]}